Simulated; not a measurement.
{"material": "amorphous Al₀.₅Sn₀.₅O₁.₅N₀.₁₇ on 4H-SiC", "family": "amorphous insulators on GaN and silicon carbide", "design": {"channel": "4H-SiC", "host": "Sn", "guest": "Al", "share": 0.5, "nitrogen": 0.1}, "what": "one cell of amorphous Al₀.₅Sn₀.₅O₁.₅N₀.₁₇", "formula": "Al22Sn22N8O65", "method": "Quenched from the melt with the learned potential PET-MAD, which also gave the vibrations, and relaxed with its cell in r²SCAN (our DFT code). The gap with vibrations is from one snapshot, so its difference from the gap at rest is noisy. A gap is at Γ. It passes over one filled level for every 20 anions, and up to as many empty ones that are spread over fewer than ten atoms. The optical permittivity is from r²SCAN in VASP.", "check_against_measurements": {"summary": "Barriers for holes were compared with 18 photoemission values from three groups, mostly of simple oxides on GaN. A change of insulator within one group's values was 0.63 eV off, against 1.03 eV for predicting no change, but among the metal oxides alone it was hardly better than predicting no change. Barriers for electrons failed the same check (1.6 eV off, no better than no change), and oxynitrides, the interface's own dipole and the other properties are unchecked.", "properties": {"barrier for holes": {"bar": "missed, with an error in a change of 0.63 eV, where 0.5 was allowed and predicting no change gives 1.03", "least_change_taken_as_resolved": "0.65 eV"}}, "failed": {"barrier for electrons": "an error in a change of 1.63 eV, against a bar of 0.50 and 1.60 for predicting no change"}}, "caveats": ["By our own rule, a cell is partly crystallised if its cations' strongest Bragg peak is over half a perfect crystal's. Glassy ones have 0.15 to 0.4 of it, and some lie between.", "The hybrid's gaps of these glasses can miss those of real films by about 2 eV either way. Silica's is 9.9 eV against a measured 8.9 (Afanas'ev and Stesmans, 2000), and MgO's barriers on GaN are 2.3 eV for holes and 0.1 for electrons, against a measured 1.2 and 2.8 (Supardan and colleagues, 2019)."], "caution": "Some of these results are doubtful; see the notes after them.", "quench_ps": 14.1, "partly_crystallised": false, "density_g_cm3": 4.937, "optical_permittivity_zz": 7.243, "gap_ev": {"r2scan": 2.887, "hse06": 3.714, "dielectric_dependent_pbe0": 3.545, "dielectric_dependent_pbe0_with_vibrations": 3.233}, "cations": {"Al": {"anions_around": 4.545, "median_bond_angstrom": 1.815}, "Sn": {"anions_around": 5.545, "median_bond_angstrom": 2.093}}, "largest_force_left_ev_angstrom": 0.054, "structure_from_learned_potential": {"lattice_angstrom": [[11.356, 0.0, 0.0], [0.0, 11.356, 0.0], [0.0, 0.0, 11.356]], "sites_fractional": [["N", 0.9867, 0.2846, 0.0848], ["O", 0.547, 0.0588, 0.712], ["N", 0.3452, 0.1166, 0.2575], ["O", 0.7657, 0.4242, 0.9685], ["N", 0.7674, 0.5223, 0.4276], ["O", 0.2584, 0.0792, 0.0449], ["O", 0.2944, 0.7562, 0.4278], ["Sn", 0.9326, 0.4351, 0.4575], ["O", 0.4683, 0.4697, 0.5985], ["O", 0.289, 0.8027, 0.1644], ["O", 0.4162, 0.2928, 0.7719], ["N", 0.4458, 0.2458, 0.0175], ["O", 0.6996, 0.1274, 0.5476], ["O", 0.4867, 0.381, 0.2331], ["Al", 0.1557, 0.6534, 0.4361], ["O", 0.0844, 0.0964, 0.7254], ["Sn", 0.8416, 0.6924, 0.391], ["Al", 0.9837, 0.9603, 0.0462], ["O", 0.9799, 0.3844, 0.2949], ["Sn", 0.8002, 0.8251, 0.8544], ["O", 0.6896, 0.8004, 0.423], ["Sn", 0.5762, 0.1771, 0.4341], ["Sn", 0.0511, 0.2592, 0.6575], ["Al", 0.3019, 0.3538, 0.8592], ["Sn", 0.2603, 0.1728, 0.4062], ["O", 0.0947, 0.159, 0.3168], ["Al", 0.7588, 0.0776, 0.2164], ["O", 0.935, 0.2566, 0.5211], ["O", 0.4595, 0.5835, 0.3812], ["Al", 0.9427, 0.674, 0.0023], ["Al", 0.1984, 0.7936, 0.0351], ["Al", 0.214, 0.8782, 0.4908], ["O", 0.9088, 0.8344, 0.2991], ["O", 0.9551, 0.2821, 0.8154], ["Sn", 0.54, 0.8686, 0.0781], ["O", 0.4269, 0.1924, 0.5325], ["Al", 0.9626, 0.8472, 0.5926], ["O", 0.6194, 0.1514, 0.2662], ["N", 0.6646, 0.6334, 0.1811], ["O", 0.0024, 0.6002, 0.419], ["Sn", 0.3514, 0.3403, 0.5997], ["O", 0.0497, 0.4725, 0.9268], ["Al", 0.7026, 0.0477, 0.6903], ["N", 0.8594, 0.5944, 0.12], ["O", 0.8029, 0.0073, 0.8706], ["Al", 0.6839, 0.7778, 0.5817], ["O", 0.2331, 0.5741, 0.5489], ["O", 0.6089, 0.3529, 0.4373], ["O", 0.2023, 0.8805, 0.895], ["Sn", 0.4789, 0.1474, 0.8603], ["Al", 0.3594, 0.7061, 0.2752], ["Al", 0.8195, 0.8333, 0.1661], ["Al", 0.8542, 0.1183, 0.5162], ["O", 0.4743, 0.8138, 0.2827], ["O", 0.3411, 0.0598, 0.7887], ["O", 0.7091, 0.8837, 0.6965], ["O", 0.9503, 0.8788, 0.7464], ["Sn", 0.2542, 0.9705, 0.2053], ["O", 0.2284, 0.3245, 0.1798], ["O", 0.2924, 0.4748, 0.9527], ["Al", 0.0485, 0.3216, 0.943], ["Sn", 0.6144, 0.4965, 0.2989], ["O", 0.2832, 0.8733, 0.6439], ["O", 0.9526, 0.9855, 0.5097], ["O", 0.8349, 0.0998, 0.3562], ["O", 0.5702, 0.0254, 0.9565], ["Sn", 0.7866, 0.3366, 0.8218], ["Al", 0.166, 0.5709, 0.9275], ["O", 0.3037, 0.693, 0.9524], ["O", 0.306, 0.3522, 0.4131], ["O", 0.6163, 0.6394, 0.6067], ["O", 0.5038, 0.8213, 0.551], ["O", 0.8402, 0.6472, 0.8786], ["Sn", 0.9859, 0.9987, 0.3311], ["O", 0.5357, 0.5396, 0.9489], ["Al", 0.1509, 0.5265, 0.6683], ["O", 0.8531, 0.101, 0.6805], ["Sn", 0.8734, 0.4115, 0.133], ["O", 0.9103, 0.0253, 0.1665], ["O", 0.6569, 0.7737, 0.9529], ["Sn", 0.2744, 0.7654, 0.7818], ["O", 0.392, 0.5871, 0.1593], ["O", 0.7345, 0.1663, 0.0812], ["O", 0.0187, 0.052, 0.9286], ["Sn", 0.6909, 0.5979, 0.9922], ["O", 0.1473, 0.9265, 0.346], ["Sn", 0.4228, 0.6495, 0.5534], ["O", 0.2232, 0.5957, 0.3026], ["O", 0.0954, 0.6771, 0.0187], ["Al", 0.5499, 0.8639, 0.4004], ["O", 0.7666, 0.4031, 0.6679], ["Sn", 0.419, 0.9936, 0.6069], ["O", 0.3989, 0.6651, 0.7247], ["O", 0.149, 0.6346, 0.7798], ["N", 0.8945, 0.8293, 0.0199], ["O", 0.2328, 0.4072, 0.7248], ["O", 0.2003, 0.24, 0.5667], ["O", 0.8474, 0.7468, 0.5642], ["Al", 0.3211, 0.2032, 0.1182], ["Al", 0.4009, 0.5776, 0.0046], ["Sn", 0.1904, 0.0647, 0.8783], ["Al", 0.075, 0.2824, 0.2195], ["O", 0.6757, 0.2008, 0.8405], ["Al", 0.7074, 0.0914, 0.9519], ["O", 0.1136, 0.9109, 0.1081], ["N", 0.7842, 0.6664, 0.2007], ["Sn", 0.3257, 0.4563, 0.2704], ["O", 0.0919, 0.7857, 0.529], ["O", 0.187, 0.2539, 0.9018], ["O", 0.6987, 0.9321, 0.1764], ["Sn", 0.6472, 0.4729, 0.5668], ["Al", 0.947, 0.034, 0.7863], ["O", 0.0301, 0.44, 0.6138], ["O", 0.5226, 0.0088, 0.4481], ["Sn", 0.585, 0.2664, 0.1313], ["O", 0.2799, 0.0205, 0.4964], ["O", 0.7131, 0.3738, 0.1997]]}, "structure_after_r2scan": {"lattice_angstrom": [[11.441, 0.044, -0.084], [0.044, 11.355, -0.025], [-0.084, -0.025, 11.281]], "sites_fractional": [["N", 0.9884, 0.285, 0.0822], ["O", 0.544, 0.0538, 0.7117], ["N", 0.3444, 0.1177, 0.2595], ["O", 0.761, 0.4198, 0.9667], ["N", 0.7675, 0.5236, 0.4275], ["O", 0.2549, 0.0823, 0.0462], ["O", 0.2896, 0.7602, 0.4216], ["Sn", 0.9319, 0.435, 0.4584], ["O", 0.4721, 0.471, 0.6009], ["O", 0.2894, 0.8079, 0.1645], ["O", 0.4172, 0.29, 0.7739], ["N", 0.4437, 0.2436, 0.0176], ["O", 0.698, 0.1258, 0.5481], ["O", 0.4867, 0.3851, 0.2317], ["Al", 0.1556, 0.6554, 0.433], ["O", 0.0832, 0.0912, 0.725], ["Sn", 0.843, 0.6917, 0.3908], ["Al", 0.9814, 0.9594, 0.0443], ["O", 0.9782, 0.3828, 0.295], ["Sn", 0.8015, 0.823, 0.8539], ["O", 0.6897, 0.8008, 0.4255], ["Sn", 0.574, 0.1765, 0.433], ["Sn", 0.0539, 0.2578, 0.6579], ["Al", 0.3047, 0.354, 0.8608], ["Sn", 0.2616, 0.1756, 0.4086], ["O", 0.0953, 0.1589, 0.3151], ["Al", 0.7554, 0.0762, 0.2157], ["O", 0.9362, 0.2529, 0.522], ["O", 0.4542, 0.5862, 0.3829], ["Al", 0.9452, 0.6669, 0.9993], ["Al", 0.1974, 0.7956, 0.0357], ["Al", 0.2112, 0.8791, 0.4897], ["O", 0.9077, 0.8348, 0.3015], ["O", 0.9581, 0.2845, 0.8146], ["Sn", 0.5431, 0.8623, 0.0793], ["O", 0.4271, 0.1927, 0.5314], ["Al", 0.9635, 0.8475, 0.5936], ["O", 0.6175, 0.15, 0.2638], ["N", 0.6664, 0.6378, 0.1766], ["O", 0.0033, 0.6008, 0.4181], ["Sn", 0.3556, 0.3417, 0.6017], ["O", 0.0485, 0.4784, 0.931], ["Al", 0.6994, 0.0518, 0.6927], ["N", 0.8575, 0.5907, 0.1163], ["O", 0.8071, 0.0037, 0.8781], ["Al", 0.6895, 0.7766, 0.5835], ["O", 0.2355, 0.5806, 0.5491], ["O", 0.61, 0.3513, 0.4371], ["O", 0.2021, 0.8817, 0.8955], ["Sn", 0.4774, 0.1424, 0.8609], ["Al", 0.3582, 0.7089, 0.276], ["Al", 0.8234, 0.8339, 0.1646], ["Al", 0.8516, 0.1184, 0.5195], ["O", 0.4774, 0.811, 0.2808], ["O", 0.3393, 0.0573, 0.7904], ["O", 0.7097, 0.8855, 0.6973], ["O", 0.9504, 0.8777, 0.748], ["Sn", 0.2492, 0.9747, 0.2067], ["O", 0.2281, 0.3255, 0.1809], ["O", 0.2926, 0.4752, 0.9556], ["Al", 0.0499, 0.3263, 0.9419], ["Sn", 0.6148, 0.502, 0.297], ["O", 0.2811, 0.8722, 0.6427], ["O", 0.9493, 0.9858, 0.5122], ["O", 0.8322, 0.1, 0.3562], ["O", 0.5712, 0.0228, 0.9598], ["Sn", 0.7871, 0.3279, 0.8202], ["Al", 0.1674, 0.5728, 0.9287], ["O", 0.3019, 0.6934, 0.9533], ["O", 0.305, 0.3561, 0.4157], ["O", 0.619, 0.641, 0.6082], ["O", 0.4994, 0.8205, 0.5492], ["O", 0.8399, 0.6448, 0.8742], ["Sn", 0.9829, 0.0007, 0.3331], ["O", 0.5348, 0.5406, 0.9512], ["Al", 0.154, 0.5277, 0.6657], ["O", 0.8503, 0.1017, 0.6853], ["Sn", 0.8712, 0.4072, 0.132], ["O", 0.9056, 0.0196, 0.166], ["O", 0.6588, 0.7723, 0.9491], ["Sn", 0.2728, 0.7659, 0.7818], ["O", 0.3915, 0.5909, 0.1604], ["O", 0.734, 0.1669, 0.0812], ["O", 0.0195, 0.0525, 0.9297], ["Sn", 0.6917, 0.5962, 0.9888], ["O", 0.1426, 0.9288, 0.3454], ["Sn", 0.4246, 0.6488, 0.5573], ["O", 0.2204, 0.5956, 0.2994], ["O", 0.0965, 0.6789, 0.0201], ["Al", 0.5503, 0.8625, 0.4011], ["O", 0.7677, 0.4015, 0.6683], ["Sn", 0.4185, 0.9889, 0.6039], ["O", 0.4021, 0.6701, 0.7291], ["O", 0.1493, 0.6353, 0.7792], ["N", 0.8976, 0.8243, 0.019], ["O", 0.242, 0.4147, 0.7255], ["O", 0.2044, 0.2391, 0.5711], ["O", 0.8498, 0.7465, 0.5658], ["Al", 0.3205, 0.2049, 0.1195], ["Al", 0.4006, 0.579, 0.0053], ["Sn", 0.1892, 0.0658, 0.8775], ["Al", 0.076, 0.2839, 0.2191], ["O", 0.6751, 0.1902, 0.8332], ["Al", 0.7073, 0.0876, 0.9531], ["O", 0.1117, 0.9125, 0.1075], ["N", 0.7871, 0.6661, 0.1962], ["Sn", 0.3269, 0.4591, 0.2724], ["O", 0.0907, 0.7878, 0.528], ["O", 0.1866, 0.2575, 0.8981], ["O", 0.6992, 0.9293, 0.1724], ["Sn", 0.6494, 0.4733, 0.5656], ["Al", 0.9468, 0.0325, 0.7877], ["O", 0.036, 0.4389, 0.6121], ["O", 0.5225, 0.0078, 0.4471], ["Sn", 0.5841, 0.2686, 0.1307], ["O", 0.2804, 0.0192, 0.4937], ["O", 0.712, 0.3756, 0.1996]]}, "notes_on_the_results": {"known_limit": "Against 12 measured cases on GaN and SiC, ten of this method's conduction edges were within about 0.8 eV, as often high as low. MgO's was about 3 eV too low, and that of an oxide of Al and Ti 1.5 eV too high. So a change in the barrier for electrons between insulators was no better than predicting none. "}, "run_times": ["r²SCAN and HSE06 on the channel's crystal in our DFT code (8 atoms): 8 s on 16 vCPUs (Intel Xeon).", "melt, quench and vibrations of the glass with PET-MAD, 6 runs (117 atoms): 1,388 to 1,760 s each on 4 vCPUs (AMD EPYC, Intel Xeon).", "r²SCAN relaxation of the glass in our DFT code, 6 runs (117 atoms): 97 to 1,505 s each on 16 vCPUs (AMD EPYC, Intel Xeon).", "levels of the glass in our DFT code, once with HSE06 and twice with dielectric-dependent PBE0, 6 runs (117 atoms): 240 to 433 s each on 16 vCPUs (AMD EPYC).", "melt and quench of the insulator on the channel with PET-MAD, 10 runs (286 atoms): 706 to 1,508 s each on 16 vCPUs (AMD EPYC, Intel Xeon).", "r²SCAN relaxation of the stack in our DFT code, 10 runs (382 atoms): 201 to 907 s each on 16 vCPUs (AMD EPYC, Intel Xeon)."]}